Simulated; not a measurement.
{"formula": "CaLaC4", "space_group": "C2/m", "property": "orbital make-up of the electronic states", "method": {"name": "r²SCAN, with Löwdin's projections of the states", "program": "our DFT code", "known_error": "In our tests on 61 crystals, our DFT code and VASP agreed within 0.05 eV on a centre and 1 point on a share nine times in ten, but another choice of orbitals often changes a share by 10 to 60% of itself, and typically moves a centre by 0.1 eV, or by 0.3 for an early metal's d and 0.7 for a metal's p."}, "notes": ["Our DFT code projects the states on free atoms' orbitals, made orthogonal by Löwdin's method, and our own script averages over energy, so counts and shares are approximate.", "A shell's centre is the mean energy of the middle 80% of its filled states, over all its element's atoms, and its marks are the means around their 10% and 90% points. Its count includes its share of the bonds, so a formally empty shell has one too.", "Energies are from the Fermi level, and states are counted down to −12 eV, or −17 for La 5d and C 2p. A shell may have gaps between its marks, so its centre is a mean and needn't be a level. Weight in a distant band can pull a mark far out, and the centre too.", "Densities of states are of both spins, and are converged to about 5%, except beside narrow peaks and in dips. Those at the Fermi level are averaged over about 0.1 eV, so beside a steep edge they take in its tail.", "The rest of the states lies in shells that aren't named, such as most elements' outer s, or in no orbital, as between the atoms. Most metals' empty p shells aren't projected on, so their neighbours' counts and shares take in part of that weight.", "The empty d shell of Ca is projected on for the shares, and not for the counts.", "The d shells of Ca and La are wide enough to take in part of the neighbours' states, so their weight in the filled states and at the Fermi level can be too high.", "The f shell of La is empty in the free atom, so its count is mixed in from other states, and its weight in the filled states and at the Fermi level depends much on the projection."], "structure": {"cell": {"a": 7.573, "b": 3.92, "c": 7.541, "beta": 117.96}, "sites": [["Ca", "2a", 0, 0, 0], ["La", "2d", 0, 0.5, 0.5], ["C", "4i", 0.1971, 0, 0.8041], ["C", "4i", 0.2963, 0, 0.7069]], "relaxed_in": "r²SCAN", "starting_structure": "a calculated one, made by putting other elements into a structure from the Materials Project or the Crystallography Open Database and relaxing it with the learned potential PET-OMat"}, "values": {"filled_shells": {"La 5d": {"electrons_per_atom": 1.7, "centre_eV": -4.0, "lower_mark_eV": -9.2, "upper_mark_eV": -0.4}, "La 4f": {"electrons_per_atom": 0.2, "centre_eV": -3.41, "lower_mark_eV": -5.9, "upper_mark_eV": -0.3}, "C 2p": {"electrons_per_atom": 3.1, "centre_eV": -4.43, "lower_mark_eV": -9.1, "upper_mark_eV": -2.8}}, "states_at_the_fermi_level_per_eV_per_atom": 0.18, "mean_states_per_eV_per_atom_in_ranges_from_the_fermi_level": {"−1.5 to 0 eV": 0.11, "−0.3 to 0 eV": 0.17, "0 to 0.3 eV": 0.2, "0 to 1.5 eV": 0.36}, "shares_at_the_fermi_level_percent": {"La 5d": 40, "C 2p": 39, "Ca 3d": 11, "La 4f": 6, "the rest": 4}, "states_at_the_fermi_level_per_eV_per_atom_of_its_element": {"Ca 3d": 0.11, "La 5d": 0.43, "La 4f": 0.067, "C 2p": 0.11}}, "ground_state": {"method": "r²SCAN", "program": "our DFT code", "energy_above_hull_meV_per_atom": 70, "magnetic_order": "none"}, "notes_on_the_results": {"notes": ["Within 1.5 eV of the Fermi level the density of states, per eV and atom and averaged over about 0.1 eV, is highest (0.68) at the upper end of that range. Within 1.5 eV of the Fermi level it is lowest (0.027) at the lower end of that range."]}, "run_times": {"this_property": ["Our DFT code, r²SCAN single point with density of states, 2 runs (6 atoms, 11×11×11 k-mesh, 20×20×20 k-mesh for the density of states): 34 to 35 s each on 16 vCPUs (AMD EPYC).", "Of these, the runs added for the analysis of the shells (methods run: r²SCAN) used 9.3 vCPU-minutes.", "Of these, the runs added for the analysis of the Fermi level (methods run: r²SCAN) used 9.1 vCPU-minutes.", "A calculation may also rest on runs that weren't added for it."]}}